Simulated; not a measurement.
{"material": "amorphous Ge₂₄Sb₁₅Se₄₀Te₂₁", "nominal_atomic_percent": {"Ge": 24.0, "Sb": 15.0, "Se": 40.0, "Te": 21.0}, "how_its_cells_were_made": "A learned potential (a NEP) cooled 6 melts of about 99 atoms (starting temperature 1200 K) at 0.7 K/ps, under 0.3 GPa, and another, PET-MAD, annealed them. VASP, in r²SCAN+rVV10 without spin, then relaxed each glass's atoms and volume at 0 K. The melts were cooled under a load, which was chosen to bring six trial glasses near their measured densities. So fast a quench leaves more disorder than a real glass has, and the composition may really crystallise or unmix.", "cell": "Number 6 of 6. One cell's values scatter about the glass's.", "atoms_in_the_cell": {"Ge": 24, "Sb": 16, "Se": 40, "Te": 21}, "structure": {"method": "A learned potential's quench, last relaxed in r²SCAN+rVV10 by our DFT code.", "cubic_cell_side_angstrom": 14.604, "positions_angstrom": {"Ge": [[11.56, 11.83, 7.02], [2.15, 11.73, 1.89], [0.12, 11.45, 5.01], [2.49, 11.89, 12.99], [8.12, 12.02, 0.21], [13.22, 13.88, 11.63], [10.71, 12.49, 0.61], [0.64, 4.09, 0.36], [11.91, 7.32, 13.22], [7.59, 12.53, 7.06], [5.29, 1.67, 10.28], [6.31, 4.19, 5.16], [9.34, 12.9, 10.65], [13.78, 11.04, 14.11], [4.53, 8.33, 12.57], [9.22, 9.4, 8.45], [13.73, 3.18, 3.48], [2.09, 7.63, 9.99], [5.42, 13.76, 10.78], [9.54, 1.17, 14.08], [0.91, 7.33, 13.4], [3.52, 3.63, 1.28], [2.36, 3.46, 4.71], [12.48, 5.15, 6.31]], "Sb": [[3.95, 0.0, 6.8], [9.59, 7.73, 6.34], [10.4, 2.74, 7.59], [3.24, 4.15, 8.45], [1.27, 7.92, 6.42], [6.04, 2.45, 13.71], [1.69, 0.13, 10.42], [5.93, 7.77, 3.51], [9.93, 2.72, 3.21], [9.38, 7.21, 1.17], [7.56, 9.84, 12.12], [10.61, 9.35, 4.11], [14.34, 0.07, 5.9], [4.77, 14.26, 1.35], [12.15, 4.76, 11.02], [5.38, 7.66, 7.52]], "Se": [[6.89, 3.11, 11.36], [8.3, 3.04, 0.27], [0.84, 12.95, 0.04], [10.28, 8.91, 13.94], [10.97, 5.15, 13.36], [13.68, 7.73, 0.23], [0.97, 1.72, 3.56], [4.07, 6.65, 10.93], [3.4, 14.21, 12.38], [13.06, 10.16, 6.14], [11.83, 12.37, 12.96], [3.89, 13.11, 8.94], [3.12, 13.6, 3.22], [2.39, 9.32, 8.29], [11.03, 10.86, 9.13], [7.19, 10.68, 8.52], [13.05, 3.76, 1.25], [1.91, 5.27, 2.01], [11.34, 7.08, 2.82], [5.04, 4.74, 14.43], [13.62, 13.2, 3.85], [6.64, 7.86, 13.55], [14.52, 1.13, 12.22], [6.68, 9.0, 5.65], [12.06, 1.81, 4.5], [1.82, 2.56, 7.01], [1.31, 12.69, 6.64], [7.36, 5.64, 3.38], [2.04, 2.18, 0.06], [11.1, 1.98, 12.45], [12.45, 7.39, 10.93], [5.01, 10.34, 11.41], [3.13, 2.76, 10.72], [12.29, 13.97, 7.6], [0.73, 5.04, 12.77], [12.97, 3.35, 7.8], [0.95, 8.91, 11.61], [12.38, 11.12, 1.62], [14.17, 5.28, 4.64], [12.08, 7.22, 7.38]], "Te": [[9.69, 4.52, 9.64], [0.13, 12.21, 10.48], [4.43, 11.51, 0.39], [3.03, 8.13, 0.09], [8.43, 7.84, 10.35], [7.06, 5.45, 7.6], [7.44, 13.7, 2.18], [8.16, 9.47, 2.47], [5.63, 2.16, 7.7], [9.57, 12.15, 5.34], [4.69, 2.4, 3.23], [3.62, 6.41, 5.61], [7.95, 14.05, 12.9], [1.69, 9.61, 4.07], [10.06, 4.69, 5.42], [0.75, 5.62, 9.1], [11.17, 0.45, 10.38], [5.67, 12.89, 5.38], [8.1, 14.41, 8.74], [11.16, 0.4, 1.36], [7.94, 1.85, 4.96]]}}, "density": {"method": "The volume that VASP's r²SCAN+rVV10 gave after the learned potential's quench.", "known_error": "It was about 4% under the measured density in 32 chalcogenide glasses and films.", "g_per_cm3": 5.08}, "thermal_conductivity": {"method": "Calculated by the harmonic theory of Allen and Feldman, in r²SCAN+rVV10 without spin, by our plane-wave PAW DFT code. That relaxed the cell's atoms again at its volume, to 0.003 eV/Å, and found its force constants by perturbation theory, at 300 eV and Γ. They were interpolated to 4×4×4 wavevectors, with the long-ranged forces of the Born charges. A mode's diffusivity sums its couplings to the others by the heat flux, and we gave that sum's delta function a Gaussian's standard deviation of 0.34 meV, which is four spacings of the lower half of the modes. The modes have Bose–Einstein statistics, and the structure is frozen at every temperature. Anharmonicity, the long free paths of sound waves, any electrons' heat and a film's interfaces are left out.", "known_error": "It usually reads low, and it failed its check on changes. For about 35 chalcogenide glasses and films at room temperature, it gave a median of about 0.75 of the measured value, and 0.6 to 1.15 for eight in ten. Most bulk selenides read about 0.7, as did Ge₂Sb₂Te₅, the best-measured film, while one laboratory's films and two Te-rich glasses mostly read high. It followed the changes among bulk Ge–Ga–Se glasses, but among like tellurides it did worse than assuming none. Other temperatures are unchecked, and many such glasses soften or crystallise below 600 K.", "at_300_k_w_per_m_k": 0.145, "along_x_y_and_z_at_300_k_w_per_m_k": [0.164, 0.123, 0.149], "by_temperature_w_per_m_k": {"100 K": 0.134, "150 K": 0.14, "200 K": 0.143, "250 K": 0.144, "300 K": 0.145, "400 K": 0.146, "500 K": 0.146, "600 K": 0.147}}, "dielectric_response": {"method": "Perturbation theory in r²SCAN+rVV10 by our DFT code, on one shifted k-point, with the ions' part from the harmonic modes at Γ. One soft mode can dominate that part in a cell.", "known_error": "These weren't checked against measurements, and defect levels in a quenched cell's gap can inflate them. In 99 chalcogenide cells the electronic constant was a median 6% above that of a method in VASP, and the static one 9%.", "electronic_dielectric_constant": 11.6, "static_dielectric_constant": 20.3, "mean_born_charges_e": {"Ge": 2.34, "Sb": 2.81, "Se": -1.83, "Te": -1.34}}, "run_times": ["r²SCAN+rVV10 relaxation, perturbation theory with a field and Allen–Feldman sums in our DFT code (101 atoms): 1,083 s on 16 vCPUs (AMD EPYC)."]}